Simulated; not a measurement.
{"formula": "Mg4CuZn", "space_group": "I422", "property": "orbital make-up of the electronic states", "method": {"name": "r²SCAN, with Löwdin's projections of the states", "program": "our DFT code", "known_error": "In our tests on 61 crystals, our DFT code and VASP agreed within 0.05 eV on a centre and 1 point on a share nine times in ten, but another choice of orbitals often changes a share by 10 to 60% of itself, and typically moves a centre by 0.1 eV, or by 0.3 for an early metal's d and 0.7 for a metal's p."}, "notes": ["Our DFT code projects the states on free atoms' orbitals, made orthogonal by Löwdin's method, and our own script averages over energy, so counts and shares are approximate.", "A shell's centre is the mean energy of the middle 80% of its filled states, over all its element's atoms, and its marks are the means around their 10% and 90% points. Its count includes its share of the bonds, so a formally empty shell has one too.", "In our tests against measurement (in arXiv:1505.05245 and arXiv:2007.11150), r²SCAN put the d states of Zn and Cd 1.6 to 3.2 eV too high.", "Energies are from the Fermi level, and states are counted down to −12 eV, or −17 for Zn 3d. A shell may have gaps between its marks, so its centre is a mean and needn't be a level. Weight in a distant band can pull a mark far out, and the centre too.", "Densities of states are of both spins, and are converged to about 5%, except beside narrow peaks and in dips. Those at the Fermi level are averaged over about 0.1 eV, so beside a steep edge they take in its tail."], "caution": "Some of these results are doubtful; see the notes after them.", "values": {"filled_shells": {"Cu 3d": {"electrons_per_atom": 9.9, "centre_eV": -3.39, "lower_mark_eV": -3.8, "upper_mark_eV": -2.9}, "Zn 3d": {"electrons_per_atom": 10.0, "centre_eV": -7.75, "lower_mark_eV": -7.8, "upper_mark_eV": -7.7}}, "states_at_the_fermi_level_per_eV_per_atom": 0.3, "mean_states_per_eV_per_atom_in_ranges_from_the_fermi_level": {"−1.5 to 0 eV": 0.35, "−0.3 to 0 eV": 0.31, "0 to 0.3 eV": 0.31, "0 to 1.5 eV": 0.33}, "shares_at_the_fermi_level_percent": {"Cu 3d": 3, "the rest": 97}, "states_at_the_fermi_level_per_eV_per_atom_of_its_element": {"Cu 3d": 0.053, "Zn 3d": 0.006}}, "structure": {"cell": {"a": 6.561, "c": 5.162}, "sites": [["Mg", "8j", 0.3358, 0.8358, 0.25], ["Cu", "2a", 0, 0, 0], ["Zn", "2b", 0, 0, 0.5]], "relaxed_in": "r²SCAN", "starting_structure": "a calculated one from the Alexandria database"}, "ground_state": {"method": "r²SCAN", "program": "our DFT code", "energy_above_hull_meV_per_atom": 17, "magnetic_order": "none"}, "notes_on_the_results": {"notes": ["Within 1.5 eV of the Fermi level the density of states, per eV and atom and averaged over about 0.1 eV, is highest (0.39) at −1.25 eV. Within 1.5 eV of the Fermi level it is lowest (0.30) at −0.05 eV.", "The rest of the states lies in shells that aren't named, such as most elements' outer s, or in no orbital, as between the atoms. At the Fermi level it is so large that the named shells are a poor description. Most metals' empty p shells aren't projected on, so their neighbours' counts and shares take in part of that weight."]}, "run_times": {"this_property": ["Our DFT code, r²SCAN single point with density of states (6 atoms, 9×9×9 k-mesh, 16×16×16 k-mesh for the density of states): 16 s on 16 vCPUs (AMD EPYC)."]}}